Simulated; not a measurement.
{"formula": "InTa(PO4)2", "space_group": "C2/m", "property": "electronic permittivity and Born charges", "method": {"name": "HSE06 perturbation theory, with the ions held, on the structure from r²SCAN", "program": "dft", "known_error": "In our tests of HSE06 on 19 crystals without moments, the electronic permittivity was typically 2% from the measured one, and at worst 35% too low."}, "notes": ["The indices and the reflectance, at normal incidence, hold well below the gap and above the vibrations, and the polarisability is by Clausius and Mossotti's relation. A single permittivity is a mean over directions, and the single index and the reflectance follow from the mean electronic permittivity. The principal indices are listed lowest first, and the birefringence is their spread.", "Tensors have x along a and y in the plane of a and b, and a Born tensor is that of the atom at its site's listed position, with a row for each direction of the field. An element's sites are numbered in the structure's order.", "The values leave out spin–orbit coupling.", "The remaining notes are on the crystal's structure and ground state.", "The gap in r²SCAN is typically 20 to 30% too narrow, by our tests."], "caution": "Some of these results are doubtful; see the notes after them.", "values": {"electronic_permittivity": 3.11, "refractive_index": 1.76, "principal_refractive_indices": [1.757, 1.761, 1.772], "birefringence": 0.016, "reflectance_below_the_gap": 0.076, "electronic_polarisability_Å3_per_formula_unit": 18.7, "electronic_permittivity_tensor": [[3.13, 0, -0.02], [0, 3.09, 0], [-0.02, 0, 3.11]], "born_charges_e": [{"site": "In", "mean": 1.77, "tensor": [[1.94, 0, -0.13], [0, 1.48, 0], [-0.3, 0, 1.89]]}, {"site": "Ta", "mean": 6.75, "tensor": [[7.27, 0, -1.1], [0, 6.98, 0], [0.62, 0, 6.02]]}, {"site": "P", "mean": 4.41, "tensor": [[4.47, 0, 0.5], [0, 4.75, 0], [-0.35, 0, 4.0]]}, {"site": "O1", "mean": -2.28, "tensor": [[-4.04, 0, -1.54], [0, -1.12, 0], [-1.22, 0, -1.66]]}, {"site": "O2", "mean": -1.72, "tensor": [[-1.66, 0, 0.16], [0, -1.4, 0], [0.48, 0, -2.09]]}, {"site": "O3", "mean": -2.34, "tensor": [[-1.69, -1.19, 0.75], [-1.11, -3.23, 1.29], [0.47, 0.91, -2.1]]}]}, "structure": {"cell": {"a": 8.621, "b": 5.242, "c": 8.384, "beta": 91.5}, "sites": [["In", "2a", 0, 0, 0], ["Ta", "2c", 0, 0, 0.5], ["P", "4i", 0.3518, 0, 0.7034], ["O", "4i", 0.2127, 0, 0.581], ["O", "4i", 0.3064, 0, 0.8722], ["O", "8j", 0.0491, 0.2633, 0.3411]], "relaxed_in": "r²SCAN", "starting_structure": "a calculated one from the Alexandria database"}, "ground_state": {"method": "r²SCAN", "program": "dft", "energy_above_hull_meV_per_atom": 76, "magnetic_order": "none"}, "notes_on_the_results": {"notes": ["The structure's stability wasn't tested in HSE06. In r²SCAN a vibration at Γ is imaginary, at 50i cm⁻¹."]}, "run_times": {"this_property": ["HSE06 single point (12 atoms, 24 k-points): 9 s on 16 vCPUs (AMD EPYC).", "HSE06 DFPT permittivity and Born charges with their ground state (12 atoms, 24 k-points, further k-points of its own for the field's response): 1.8 min on 16 vCPUs (Intel Xeon).", "Together these used 31 vCPU-minutes."]}}